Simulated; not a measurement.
{"formula": "BaCaNb4O12", "space_group": "P4/mmm", "property": "orbital make-up of the electronic states", "method": {"name": "r²SCAN, with Löwdin's projections of the states", "program": "our DFT code", "known_error": "In our tests on 61 crystals, our DFT code and VASP agreed within 0.05 eV on a centre and 1 point on a share nine times in ten, but another choice of orbitals often changes a share by 10 to 60% of itself, and typically moves a centre by 0.1 eV, or by 0.3 for an early metal's d and 0.7 for a metal's p."}, "notes": ["Our DFT code projects the states on free atoms' orbitals, made orthogonal by Löwdin's method, and our own script averages over energy, so counts and shares are approximate.", "A shell's centre is the mean energy of the middle 80% of its filled states, over all its element's atoms, and its marks are the means around their 10% and 90% points. Its count includes its share of the bonds, so a formally empty shell has one too.", "What a shell has below the lowest energy that is counted, as in the 2s bands of N, O and F, is left out, so its count can be short.", "Energies are from the valence-band top, and states are counted down to −12 eV, or −17 for Ba 5p. A shell may have gaps between its marks, so its centre is a mean and needn't be a level. Weight in a distant band can pull a mark far out, and the centre too.", "The shares of the highest filled and the lowest empty state are means over any states that are degenerate with them. Those within 0.3 eV can differ, since a flatter band nearby can outweigh that state.", "The rest of the states lies in shells that aren't named, such as most elements' outer s, or in no orbital, as between the atoms. Most metals' empty p shells aren't projected on, so their neighbours' counts and shares take in part of that weight.", "The empty d shells of Ba and Ca are projected on for the shares, and not for the counts.", "The d shells of Ba and Ca are wide enough to take in part of the neighbours' states, so their weight in the filled states can be too high.", "These states are calculated without spin–orbit coupling, which would split Ba 5p.", "The remaining notes are on the crystal's structure and ground state.", "The gap in r²SCAN is typically 20 to 30% too narrow, by our tests."], "structure": {"cell": {"a": 5.607, "c": 7.923}, "sites": [["Ba", "1a", 0, 0, 0], ["Ca", "1d", 0.5, 0.5, 0.5], ["Nb", "4i", 0, 0.5, 0.2533], ["O", "2e", 0, 0.5, 0.5], ["O", "2f", 0, 0.5, 0], ["O", "8r", 0.253, 0.253, 0.2574]], "relaxed_in": "r²SCAN", "starting_structure": "a calculated one from the Materials Project"}, "values": {"filled_shells": {"Ba 5p": {"electrons_per_atom": 5.9, "centre_eV": -10.45, "lower_mark_eV": -10.6, "upper_mark_eV": -8.2}, "Nb 4d": {"electrons_per_atom": 2.5, "centre_eV": -3.81, "lower_mark_eV": -5.4, "upper_mark_eV": -2.2}, "O 2p": {"electrons_per_atom": 4.9, "centre_eV": -2.36, "lower_mark_eV": -4.7, "upper_mark_eV": -0.6}}, "shares_within_0.3_eV_of_the_valence_band_top_percent": {"O 2p": 99, "the rest": 1}, "shares_within_0.3_eV_of_the_conduction_band_bottom_percent": {"Nb 4d": 93, "O 2p": 4, "Ba 5d": 1, "Ca 3d": 1, "the rest": 1}, "shares_of_the_highest_filled_state_percent": {"O 2p": 99}, "shares_of_the_lowest_empty_state_percent": {"Nb 4d": 96, "Ba 5d": 2, "Ca 3d": 2}}, "ground_state": {"method": "r²SCAN", "program": "our DFT code", "energy_above_hull_meV_per_atom": 113, "magnetic_order": "none"}, "notes_on_the_results": {"notes": ["The highest energy at which Ba 5p holds most of the states is −10.22 eV, and the next band begins 4.45 eV above that.", "The remaining notes are on the crystal's structure and ground state.", "The crystal's relaxation began in space group Cmmm with 18 atoms in the primitive cell, and ended within 0.03 Å of the higher symmetry of space group P4/mmm."]}, "run_times": {"this_property": ["Our DFT code, r²SCAN single point with density of states, 2 runs (18 atoms, 100 k-points, 700-point k-mesh for the density of states): 23 to 25 s each on 16 vCPUs (AMD EPYC).", "Of these, the runs added for the analysis of the shells (methods run: r²SCAN) used 6.1 vCPU-minutes.", "Of these, the runs added for the analysis of the band edges (methods run: r²SCAN) used 6.7 vCPU-minutes.", "A calculation may also rest on runs that weren't added for it."]}}